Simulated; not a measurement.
{"formula": "KAu4Sn6", "space_group": "Fddd", "property": "relaxed structure and formation energy", "method": {"name": "r²SCAN", "program": "dft", "known_error": "On alloys and other crystals with few anions or none in our tests, it missed measured formation enthalpies by 0.05 eV per atom and volumes by 1.5% on average. Its competing phases and elements may have used any of our builds. Put on one zero, their energies agreed within 0.13 meV per atom in nine of ten, but about one magnetic run in fifty ended in another state."}, "notes": ["A learned potential took the relaxation's first steps, and DFT finished it. No distortion of lower symmetry was looked for, except any that an order of spins or orbitals brings, so the crystal may be unstable against one.", "The values with spin–orbit coupling rest on a further run, with no atom moved. All the others leave it out.", "The hull is built from a list of measured and predicted phases of these elements, in the same method. Most of those were relaxed by a learned potential and then loosely by DFT, which in a few left the potential's cell as it was.", "In our tests the cohesive energies of 22 transition metals missed by 0.4 eV per atom on average, and a compound carries its elements' errors in proportion.", "The states at the Fermi level are averaged over about 0.1 eV.", "A label such as Au1 counts that element's sites, in the structure's order.", "The formation energy is relative to bcc K, fcc Au and grey Sn.", "Our list of phases has no other structure of this formula, so none was compared.", "r²SCAN puts grey tin, the reference for Sn, about 0.1 eV per atom too far below white tin, the metal (against the real difference in Mehl et al., arXiv:2010.07168). So a metal's formation energy can be about 0.1 eV too high for each Sn atom, as our fit to measured intermetallics also finds, with a wide scatter. That changes its energy above the hull only where elemental Sn is a competing phase."], "structure": {"origin_choice": 2, "cell": {"a": 8.818, "b": 10.097, "c": 24.395}, "sites": [["K", "8a", 0.125, 0.125, 0.125], ["Au", "16g", 0.125, 0.125, 0.3182], ["Au", "16g", 0.125, 0.125, 0.4383], ["Sn", "16f", 0.125, 0.4784, 0.125], ["Sn", "32h", 0.1224, 0.3732, 0.2589]], "relaxed_in": "r²SCAN", "before_relaxation": {"source": "a measured one from the Crystallography Open Database", "space_group": "Fddd", "origin_choice": 2, "cell": {"a": 8.709, "b": 10.028, "c": 24.157}, "sites": [["K", "8a", 0.125, 0.125, 0.125], ["Au", "16g", 0.125, 0.125, 0.3184], ["Au", "16g", 0.125, 0.125, 0.4373], ["Sn", "16f", 0.125, 0.4805, 0.125], ["Sn", "32h", 0.1247, 0.3725, 0.2596]]}}, "values": {"formation_energy_eV_per_atom": -0.213, "energy_above_hull_meV_per_atom": 0, "cohesive_energy_eV_per_atom": 3.31, "band_gap_eV": 0.0, "states_at_fermi_level_per_eV_per_atom": 0.29, "unenhanced_sommerfeld_coefficient_mJ_per_K2_per_mol_of_atoms": 0.67, "density_g_per_cm3": 9.41, "volume_Å3_per_atom": 24.68, "magnetic_order": "none", "formation_energy_with_spin_orbit_eV_per_atom": -0.222, "band_gap_with_spin_orbit_eV": 0.0, "states_at_fermi_level_with_spin_orbit_per_eV_per_atom": 0.29, "dimensions_of_bonding": 3, "is_polar": false, "nearest_neighbours_Å": {"Au–Sn": 2.81, "K–Sn": 3.57}, "neighbours": {"K": "6 Sn (2 at 3.57 and 4 at 3.58 Å) and 8 Au (4 at 3.63 and 4 at 3.69 Å) [4 more Sn at 4.12 Å]", "Au1": "6 Sn (2 at 2.81, 2 at 2.88 and 2 at 2.89 Å), 1 Au at 2.93 Å and 2 K at 3.63 Å", "Au2": "6 Sn (2 at 2.82, 2 at 2.85 and 2 at 2.89 Å), 1 Au at 2.93 Å and 2 K at 3.69 Å", "Sn1": "4 Au (2 at 2.81 and 2 at 2.89 Å), 3 Sn (1 at 2.96 and 2 at 3.43 Å) and 1 K at 3.57 Å", "Sn2": "4 Au at 2.82 to 2.89 Å, 5 Sn at 3.32 to 3.44 Å and 1 K at 3.58 Å [1 more K at 4.12 Å]"}, "lowest_mixture_of_other_formulas": [{"formula": "Au2Sn3", "space_group": "Pnma", "share_of_atoms": 0.455, "formation_energy_eV_per_atom": -0.115, "structure_is_from": "our own calculations"}, {"formula": "KAu3Sn3", "space_group": "Pmmn", "share_of_atoms": 0.318, "formation_energy_eV_per_atom": -0.27, "structure_is_from": "the Materials Project"}, {"formula": "KAuSn3", "space_group": "I4mm", "share_of_atoms": 0.227, "formation_energy_eV_per_atom": -0.267, "structure_is_from": "Alexandria"}], "energy_above_that_mixture_meV_per_atom": -14}, "measured": ["Measured at an unlisted temperature: a = 8.709 Å, b = 10.028 Å and c = 24.157 Å (Li and Corbett, Inorganic Chemistry, 2008; COD 4304501). The relaxed volume is 3.0% larger. In the measured cell, the relaxed fractional coordinates put every atom within 0.03 Å of its measured place.", "Measured: volume 23.98 Å³/atom (293 K, diffraction)."], "notes_on_the_results": {"notes": ["The relaxed crystal is itself among the listed phases, one from the Materials Project, and the Materials Project or the COD lists a sample in its space group.", "No lower state came from starting with parallel spins."]}, "run_times": {"relaxation_and_ground_state": ["r²SCAN single point, 5 runs (22 atoms): from 21 s (64 k-points, light settings) to 65 s (189 k-points) on 4 vCPUs, summing to 3.6 min.", "r²SCAN relaxation (22 atoms, 72 k-points, 5 steps): 50 s on 4 vCPUs (Intel Xeon 6975P-C).", "r²SCAN relaxation (22 atoms, 189 k-points, 4 steps): 37 s on 16 vCPUs (AMD EPYC).", "r²SCAN single point with band energies (22 atoms, 96 k-points, bands at 87 k-points): 75 s on 4 vCPUs (Intel Xeon 6975P-C).", "r²SCAN single point with density of states (22 atoms, 48 k-points, 384-point k-mesh for the density of states): 85 s on 4 vCPUs (Intel Xeon 6975P-C).", "r²SCAN+SOC single point with density of states (22 atoms, 48 k-points, 384-point k-mesh for the density of states): 6 s on one H100 GPU.", "Together these used 38 vCPU-minutes and 6 s of an H100."]}}